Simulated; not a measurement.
{"formula": "Ta2MoSeS5", "space_group": "Cm", "property": "Bader charges", "method": {"name": "r²SCAN+rVV10, with Bader's analysis of the density", "program": "our DFT code", "known_error": "In our tests on over 100 crystals, our DFT code's and VASP's mean charges of an element differed by 0.01 e in the median, and by about 0.3 e at most, in perchlorates, where our DFT code's match a calculation with all the electrons."}, "notes": ["A Bader charge is not an oxidation state: in a salt it's usually smaller, and in an alloy it also counts how the atoms share the space.", "Our own script averages the atoms' charges, and gives any maximum of the density on a bond between two like atoms of a non-metal or metalloid to those atoms.", "Electrons between the atoms, as in an electride, count as an atom's unless the density has a maximum there.", "The values leave out spin–orbit coupling."], "caution": "The crystal's structure or ground state is in some doubt; see the notes after the results.", "structure": {"cell": {"a": 5.727, "b": 9.894, "c": 6.461, "beta": 107.04}, "sites": [["Ta", "4b", 0, 0.1681, 0], ["Mo", "2a", 0.4945, 0, 0.0013], ["Se", "2a", 0.9175, 0, 0.2773], ["S", "2a", 0.7462, 0, 0.7574], ["S", "4b", 0.2513, 0.1649, 0.7503], ["S", "4b", 0.4159, 0.1648, 0.2508]], "relaxed_in": "r²SCAN+rVV10", "starting_structure": "a calculated one, made by putting other elements into a structure from the Materials Project or the Crystallography Open Database and relaxing it with the learned potential PET-OMat"}, "values": {"mean_charges_e": {"Ta": 1.84, "Mo": 1.24, "Se": -0.65, "S": -0.86}, "mean_basin_volumes_Å3": {"Ta": 12.5, "Mo": 13.3, "Se": 24.6, "S": 22.4}}, "ground_state": {"method": "r²SCAN+rVV10", "program": "our DFT code", "energy_above_hull_meV_per_atom": 18, "magnetic_order": "antiferromagnetic"}, "notes_on_the_results": {"notes": ["The remaining notes are on the crystal's structure and ground state.", "The crystal's relaxation moved far from the starting structure.", "Only some starts reach its moments, and DFT often gives such a metal moments that the real one lacks, so this one's may not be real.", "Spin–orbit coupling takes the ground state's density of states at the Fermi level from 0.44 to 0.58 per eV per atom.", "Spin–orbit coupling takes the ground state's largest spin moment from 0.37 to 0.13 μB."]}, "run_times": {"this_property": ["Our DFT code, r²SCAN+rVV10 single point with Bader charges, 2 runs (18 atoms, 360 k-points, spin-polarised): 2.2 to 3.6 min each on 16 vCPUs (AMD EPYC)."]}}